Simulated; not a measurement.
{"formula": "CaCoTe2O8", "space_group": "Cmmm", "property": "band gap and magnetic moments under pressure", "method": {"name": "r²SCAN+U (U = 2.3 eV on Co), from cells of slightly less and more volume with the shape and atoms relaxed, at 0 K", "program": "dft", "known_error": "In our tests of r²SCAN on nine mostly stiff crystals without moments, the gap's dE/d ln V was on average 1.0 eV from the measured one and its dE/dP 7 meV per GPa, though a soft crystal's error per GPa can be many times that, and those tests say nothing of a magnet's slopes."}, "notes": ["The slopes leave out spin–orbit coupling, which can change them.", "The remaining notes are on the crystal's structure and ground state.", "In our tests on oxides, the gap in r²SCAN with a U missed measured ones by 0.5 eV on average, and was about as often too wide as too narrow.", "r²SCAN+U can choose the wrong magnetic order, or give one to a crystal that really has none."], "caution": "Some of these results are doubtful; see the notes after them.", "values": {"gap_slope_with_pressure_meV_per_GPa": 4.9, "gap_slope_with_log_volume_eV": -0.59, "least_direct_gap_slope_with_log_volume_eV": null, "log_moment_slope_with_log_volume": 0.0, "hydrostatic_bulk_modulus_GPa": 122}, "structure": {"cell": {"a": 6.622, "b": 7.125, "c": 6.241}, "sites": [["Ca", "2a", 0, 0, 0], ["Co", "2d", 0, 0, 0.5], ["Te", "4l", 0, 0.5, 0.2549], ["O", "4i", 0, 0.3264, 0], ["O", "4j", 0, 0.3153, 0.5], ["O", "8o", 0.2202, 0, 0.2642]], "relaxed_in": "r²SCAN+U (U = 2.3 eV on Co)", "starting_structure": "a calculated one from the Alexandria database"}, "ground_state": {"method": "r²SCAN+U", "program": "dft", "energy_above_hull_meV_per_atom": 109, "band_gap_eV": 1.23, "band_gap_with_spin_orbit_eV": 1.24, "magnetic_order": "antiferromagnetic"}, "notes_on_the_results": {"notes": ["With 2% less and more volume (steps of 0.02 in ln V), and the shape and atoms relaxed, in the same magnetic order, the pressure changes by +2.63 and −2.26 GPa, which is a bulk modulus of 122 GPa. Each 1% of volume changes a by 0.23%, b by 0.63% and c by 0.14%.", "The r²SCAN+U gap changes by +13 meV when squeezed and by −11 meV when stretched, so dE/d ln V is −0.59 eV and dE/dP is 4.9 meV per GPa.", "The least direct gap changes by −7 meV when squeezed and by −1 meV when stretched. Those make no single slope. The squeezed side alone gives a dE/d ln V of 0.37 eV and the stretched side −0.07, and neither counts as a result.", "The integral of the spin density's size, which is 0.25 μB per atom, changes by +0.01% when squeezed and by −0.01% when stretched, so d ln m/d ln V is 0.00.", "A slope of under 1 eV in the volume is within the method's error, so even its sign is unsure."]}, "run_times": {"this_property": ["r²SCAN+U relaxation in a fixed cell, 9 runs (24 atoms, 126 k-points, spin-polarised): from 60 s (3 steps) to 2.5 min (5 steps) on 16 vCPUs (Intel Xeon), summing to 13 min.", "r²SCAN+U single point with band energies, 3 runs (24 atoms, 126 k-points, bands at 55 k-points, spin-polarised): 50 to 72 s each on 16 vCPUs (Intel Xeon), summing to 2.9 min.", "Together these used 4.1 vCPU-hours."]}}